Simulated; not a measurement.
{"title": "Y in place of In, by its depth in InN(10-10)", "sort": "surface segregation", "process": "epitaxy on InN from the vapour, or its doping, pretreatment or contamination", "equation": "Y (deep) + In (shallow) → Y (shallow) + In (deep)", "surface": "InN(10-10): the unreconstructed m-plane. It is clean.", "series": [{"series": "surface segregation, as the dopant changes (its sublattice: cation sites; crystal: InN; face: (10-10); cover: none)", "what_changes": "the dopant", "here": "Y"}, {"series": "surface segregation, as the crystal changes (dopant: Y; its sublattice: cation sites; face: (10-10); cover: none)", "what_changes": "the crystal", "here": "InN"}, {"series": "surface segregation, as the face changes (dopant: Y; its sublattice: cation sites; crystal: InN; cover: none)", "what_changes": "the face", "here": "(10-10)"}], "method": {"slab": "The slab has 10 atomic layers, and was built at the bulk's r²SCAN+rVV10 lattice constants. Its lowest two layers are held, as is the underside's ending of H. The top's reconstruction and cover were chosen, and weren't tested against others. The dopant was relaxed from the lattice's sites. No other form, such as an interstitial, was searched for. For this record DFT relaxed all but the 48 held atoms of the slab's 176 (In₇₉YN₈₀H₁₆), in a periodic cell of 14.15 by 11.41 Å at 90° (1.61 nm²) that is 27.5 Å high.", "dft": "Plane-wave PAW DFT in our DFT code, with a cutoff of 510 eV (around which the plane waves fade out), a 2×2 mesh of k-points shifted from Γ by 0.5 and 0.5 of a step, Gaussian smearing of 0.02 eV and a dipole correction. Structures were converged on r²SCAN+rVV10's own forces, to 0.03 eV/Å unless a doubt says otherwise, by our optimiser, in which a learned potential only chooses the next point. Each energy is then a single point with a search for lower electronic states, magnetic ones included. The values in HSE06-D3(BJ), rev-vdW-DF2 and RPBE are such single points on r²SCAN+rVV10's structures, and not those methods' own minima or saddles. RPBE has no dispersion term, so can put a state that dispersion binds, as it does a large adsorbed molecule, far too high.", "search": "Each slab was relaxed by DFT from the built lattice, with no search for rebuilt forms, so a lower form may exist."}, "known_errors": ["This sort of step missed our check against measurements. Against 6 measured segregation enthalpies on Si(001) and Ge(001), r²SCAN+rVV10 was off by 0.29 eV on average (53% of their mean size), and too low in 4. On the same structures the error was 0.30 eV (53%) in HSE06-D3(BJ), 0.26 eV (47%) in rev-vdW-DF2, 0.28 eV (51%) in RPBE. Of 9 differences over 0.3 eV between those cases, r²SCAN+rVV10 had the right sign in 8, and was off by 0.39 eV (72%) on average. The references are all one laboratory's, from growth that may not have reached equilibrium, and no compound was checked.", "On our structures, mostly of non-metals, VASP's single points repeated 133 of r²SCAN+rVV10's barriers to 0.008 eV on average (1% of their mean size), and 159 reaction energies to 0.012 eV (1%). A finer k-mesh moved such values by under 0.01 eV on average (under 1%), and by 0.17 eV at most.", "Segregation energies can depend more on the k-mesh than that average, where the dopant gives a carrier. A dopant can also give its carrier to the surface's own states, and its energy then needn't have levelled off by the deep reference's layer.", "Energies are electronic ones, extrapolated to no smearing, with no zero-point, thermal or entropy terms and no spin–orbit coupling. They hold for this slab and coverage, and the slab's size wasn't varied for this case."], "values": [{"quantity": "segregation energy to the top atomic layer", "definition": "The neutral slab's energy with the Y atom there, less that with it in the sixth atomic layer, so it's negative where the shallower site is favoured. There is one Y atom to 161 Å² of the face, so neither state is the dilute bulk's.", "eV": {"r²SCAN+rVV10": -0.36, "HSE06-D3(BJ)": -0.24, "rev-vdW-DF2": -0.27, "RPBE": -0.25}, "agreement": "The slab's 3 methods with dispersion agree on the sign, and span 0.12 eV, or 33% of r²SCAN+rVV10's value. RPBE, without dispersion, has the same sign as r²SCAN+rVV10."}, {"quantity": "segregation energy to the second atomic layer", "definition": "As for the value before, at this site.", "eV": {"r²SCAN+rVV10": -0.1, "HSE06-D3(BJ)": -0.06, "rev-vdW-DF2": -0.08, "RPBE": -0.04}, "agreement": "The slab's 3 methods with dispersion agree on the sign, and span 0.04 eV. RPBE, without dispersion, has the same sign as r²SCAN+rVV10."}, {"quantity": "segregation energy to the third atomic layer", "definition": "As for the value before, at this site.", "eV": {"r²SCAN+rVV10": 0.03, "HSE06-D3(BJ)": 0.05, "rev-vdW-DF2": 0.01, "RPBE": 0.0}, "agreement": "The slab's 3 methods with dispersion agree on the sign, and span 0.04 eV."}, {"quantity": "segregation energy to the fourth atomic layer", "definition": "As for the value before, at this site.", "eV": {"r²SCAN+rVV10": 0.01, "HSE06-D3(BJ)": 0.01, "rev-vdW-DF2": 0.02, "RPBE": 0.01}, "agreement": "The slab's 3 methods with dispersion agree on the sign, and span 0.01 eV."}], "states": {"about": "All of these are r²SCAN+rVV10's, unless a key names another method. An atom's number is its place in the cell, and a bonded neighbour is any atom within about 1.3 times the sum of the covalent radii, which at a saddle can be a mere contact. A slab's gap and edges are those of the whole thin slab at its k-points, surface states and underside included, so they aren't the material's own. Those points omit Γ, so they can overstate even the slab's gap, and serve only to compare states. The dipole is the whole cell's, and is positive where its positive end is on top.", "each": [{"state": "Y in the top atomic layer", "formula": "In₇₉YN₈₀H₁₆", "forms_relaxed_by_dft": 1, "bonded_neighbours_Å": {"Y2": "N6 2.09, N23 2.22, N22 2.22"}, "bader_charges_e": {"Y2": 1.99}, "gap_eV": {"r²SCAN+rVV10": 1.16, "HSE06-D3(BJ)": 1.75}, "band_edges_from_the_vacuum_eV": {"r²SCAN+rVV10": {"highest_filled": -5.06, "lowest_empty": -3.9}, "HSE06-D3(BJ)": {"highest_filled": -5.37, "lowest_empty": -3.62}}, "dipole_e_Å": 0.87, "positions_Å": "Y2 5.31 2.69 21.13; N6 5.31 4.77 20.87; N22 3.53 2.14 19.92; N23 7.08 2.14 19.92"}, {"state": "Y in the second atomic layer", "formula": "In₇₉YN₈₀H₁₆", "forms_relaxed_by_dft": 1, "bonded_neighbours_Å": {"Y18": "N13 2.17, N14 2.17, N22 2.26, N46 2.31"}, "bader_charges_e": {"Y18": 2.01}, "gap_eV": {"r²SCAN+rVV10": 1.11, "HSE06-D3(BJ)": 1.72}, "band_edges_from_the_vacuum_eV": {"r²SCAN+rVV10": {"highest_filled": -5.43, "lowest_empty": -4.32}, "HSE06-D3(BJ)": {"highest_filled": -5.77, "lowest_empty": -4.05}}, "dipole_e_Å": 0.5, "positions_Å": "N13 1.71 -0.77 21.00; N14 5.37 -0.77 21.00; Y18 3.54 -0.03 20.09; N22 3.54 2.22 19.94; N46 3.54 -0.71 17.88"}, {"state": "Y in the third atomic layer", "formula": "In₇₉YN₈₀H₁₆", "forms_relaxed_by_dft": 1, "bonded_neighbours_Å": {"Y34": "N53 2.22, N54 2.22, N38 2.24, N22 2.31"}, "bader_charges_e": {"Y34": 2.01}, "gap_eV": {"r²SCAN+rVV10": 1.14, "HSE06-D3(BJ)": 1.74}, "band_edges_from_the_vacuum_eV": {"r²SCAN+rVV10": {"highest_filled": -5.41, "lowest_empty": -4.27}, "HSE06-D3(BJ)": {"highest_filled": -5.73, "lowest_empty": -3.99}}, "dipole_e_Å": 0.55, "positions_Å": "N22 3.54 2.11 20.10; Y34 3.54 2.76 17.89; N38 3.54 5.00 17.89; N53 1.71 2.12 16.81; N54 5.37 2.12 16.81"}, {"state": "Y in the fourth atomic layer", "formula": "In₇₉YN₈₀H₁₆", "forms_relaxed_by_dft": 1, "bonded_neighbours_Å": {"Y50": "N47 2.22, N46 2.22, N78 2.24, N54 2.25"}, "bader_charges_e": {"Y50": 2.01}, "gap_eV": {"r²SCAN+rVV10": 1.13, "HSE06-D3(BJ)": 1.73}, "band_edges_from_the_vacuum_eV": {"r²SCAN+rVV10": {"highest_filled": -5.46, "lowest_empty": -4.33}, "HSE06-D3(BJ)": {"highest_filled": -5.78, "lowest_empty": -4.06}}, "dipole_e_Å": 0.49, "positions_Å": "N46 3.47 -0.74 17.94; N47 7.15 -0.74 17.94; Y50 5.31 -0.06 16.90; N54 5.31 2.19 16.85; N78 5.31 -0.73 14.76"}, {"state": "Y in the sixth atomic layer", "formula": "In₇₉YN₈₀H₁₆", "forms_relaxed_by_dft": 1, "bonded_neighbours_Å": {"Y82": "N110 2.23, N78 2.23, N77 2.23, N86 2.25"}, "bader_charges_e": {"Y82": 2.01}, "gap_eV": {"r²SCAN+rVV10": 1.12, "HSE06-D3(BJ)": 1.71}, "band_edges_from_the_vacuum_eV": {"r²SCAN+rVV10": {"highest_filled": -5.45, "lowest_empty": -4.32}, "HSE06-D3(BJ)": {"highest_filled": -5.76, "lowest_empty": -4.05}}, "dipole_e_Å": 0.51, "positions_Å": "N77 1.70 -0.74 14.88; N78 5.38 -0.74 14.88; Y82 3.54 -0.06 13.82; N86 3.54 2.19 13.79; N110 3.54 -0.73 11.70"}]}, "run_times": ["r²SCAN+rVV10 relaxation in our DFT code, with the learned potential PET-MAD choosing the steps, 5 runs (176 atoms): 246 to 475 s each on 16 vCPUs (AMD EPYC, Intel Xeon).", "r²SCAN+rVV10 single point in our DFT code, with a search for lower electronic states, 5 runs (176 atoms): 350 to 866 s each on 16 vCPUs (AMD EPYC, Intel Xeon).", "rev-vdW-DF2 single point in our DFT code, with a search for lower electronic states, 5 runs (176 atoms): 340 to 1,021 s each on 16 vCPUs (AMD EPYC, Intel Xeon).", "RPBE single point in our DFT code, with a search for lower electronic states, 5 runs (176 atoms): 206 to 431 s each on 16 vCPUs (AMD EPYC, Intel Xeon).", "HSE06-D3(BJ) single point in our DFT code, with a search for lower electronic states, 5 runs (176 atoms): 38 to 43 s each on one H100."]}